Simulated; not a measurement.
{"material": "amorphous SiO₂/largely crystalline HfO₂ with an oxide layer of 75% Zr and 25% Sn", "family": "dipole layers between amorphous silica and largely crystalline hafnia", "design": {"dopant": "Zr", "codopant": "Sn", "share": 25}, "added_cations_1e14_per_cm2": {"Sn": 1.81, "Zr": 5.44}, "method": "Learned potentials made this structure. NEP89 quenched the two films, and PET-MAD relaxed them, and then, with every mass set to 25 u, melted the middle of the stack at 5000 K, held it at 3200 K for 4.5 ps, cooled it to 1400 K in 9 ps and then to 100 K, and relaxed it. r²SCAN at 500 eV (PAW, Γ point, dipole correction) then relaxed it for up to 12 steps, towards 0.12 eV/Å. Atoms tagged 0 stayed where the potentials put them, and those tagged 2 moved as one body. The undoped stacks' and crystalline oxides' values were calculated beforehand in the DFT code, with the same PAW files. A threshold shift is the vacuum step of a blank, which is the same stack with a layer of HfO₂, less this stack's.", "check_against_measurements": "This method missed its check: for six elements, differences between mean shifts were 0.32 V off, where 0.25 was allowed and predicting no change gives 0.44. That supports a large change's direction, and not its size. The other quantities are unchecked. No measured shift was compared for Sn. No measured shift was compared for Zr.", "limits": "There is no silicon channel, gate metal or fixed charge, and the layer was put at the interface by hand. The potentials have no explicit long-range electrostatics. PET-MAD's energies favour large dipoles more than r²SCAN's do, so it probably exaggerates differences between layers. The slab's free faces can set its gap. The melt's height is fixed by an assumed volume for each oxide, which the added thickness mostly repeats.", "note": "This is one small glass. Its step scatters from glass to glass by 0.6 to 1.2 V, depending on the layer, so only the mean of many is a prediction. A state's shares are as the DFT code divides it among the atoms, and another division would give other shares.", "zero_of_the_shifts": "The blank only adds HfO₂ to HfO₂, which should shift nothing, yet its vacuum step lies 0.26 ± 0.05 V from that of the stack with no layer, for an unknown cause. So the zero of these shifts is unsure by about that much, and those from the blank were mostly more negative than the measured ones. This layer's mean shift is negative from the blank and positive from the stack with no layer, so the calculation doesn't show which way it moves a threshold.", "threshold_shift_of_all_cells_V": {"mean": -0.15, "standard_error": 0.069, "cells": 124, "mean_from_the_stack_with_no_layer": 0.107}, "r2SCAN": {"vacuum_step_hafnia_less_silica_eV": -0.994, "slab_gap_eV": 3.188, "highest_filled_state_shares": {"Si": 0.0, "O": 0.96, "Hf": 0.04, "Sn": 0.0, "Zr": 0.0}, "lowest_empty_state_shares": {"Si": 0.01, "O": 0.56, "Hf": 0.09, "Sn": 0.25, "Zr": 0.09}, "threshold_shift_V": -0.633, "largest_force_left_eV_per_angstrom": 0.082, "dopants": {"Sn": {"effective_coordination_number": 4.83, "oxygen_bond_angstrom": 2.015, "share_of_its_oxygens_on_Si": 0.3, "share_of_its_oxygens_on_Hf": 0.5}, "Zr": {"effective_coordination_number": 4.97, "oxygen_bond_angstrom": 2.065, "share_of_its_oxygens_on_Si": 0.42, "share_of_its_oxygens_on_Hf": 0.5}}, "Si_O_Si_bridges": 40, "oxygens_on_one_Si": 16, "O_O_bonds": 0}, "structure_from_the_learned_potentials": {"cell_angstrom": [10.5, 10.5, 29.0], "elements": "Si Si O O Si O O Si O Si Si Si O O O O Si Si O O O O Si O O O O O Si O Si O O O O O Si O Si O Si O O O O O O O O O Si O Si Si Si Si O Si O O O O O Si Si O O O O O O Si O O O O O O Hf O O O O O Hf O O Hf O Hf O O Hf O O O Hf Hf O Hf Hf O O Hf O O O O Hf Hf O Hf Hf Hf O O O O Hf O O O O O O O Hf O Hf Hf O O Hf O O O O Hf Hf Hf O Hf O O O O O O Sn Sn O Zr O Zr O O O Zr O O Zr O O Zr O O O Zr", "tags": "100111101110010111010010101001011010100111000111111010001110000100111010112212212112222221111121121222211212222121211112221111112122212121211122111111111111111111111111", "positions_angstrom": [[6.863, 3.666, 14.175], [10.06, 7.42, 6.155], [2.42, 7.739, 7.293], [3.66, 7.865, 9.528], [1.321, 2.567, 15.652], [0.602, 3.52, 9.23], [6.629, 5.053, 10.342], [6.4, 3.985, 6.701], [5.018, 9.934, 10.053], [1.744, 1.877, 11.643], [6.127, 1.699, 12.111], [7.18, 6.887, 5.848], [9.618, 8.591, 7.206], [2.802, 8.935, 11.617], [2.889, 2.609, 8.217], [0.83, 9.657, 9.974], [10.191, 3.446, 10.556], [7.914, 4.682, 9.399], [6.654, 5.325, 5.758], [0.153, 2.177, 11.431], [2.307, 5.9, 5.497], [6.117, 7.909, 5.118], [5.252, 4.469, 10.936], [0.992, 3.598, 6.691], [4.145, 4.469, 9.798], [8.722, 7.001, 5.289], [0.665, 7.275, 10.801], [6.251, 1.048, 8.265], [8.091, 9.01, 7.571], [5.322, 2.936, 11.436], [3.432, 8.661, 8.143], [2.324, 1.214, 10.279], [1.966, 0.816, 12.81], [0.709, 1.144, 8.139], [7.838, 3.338, 15.448], [4.889, 4.062, 7.271], [9.897, 6.258, 10.883], [2.571, 5.163, 7.972], [4.986, 8.916, 5.743], [9.764, 9.946, 15.058], [1.66, 0.264, 9.136], [0.384, 9.188, 12.633], [0.806, 8.001, 5.251], [0.138, 6.085, 6.916], [6.625, 2.439, 6.12], [5.278, 8.006, 11.752], [6.895, 0.883, 10.931], [8.992, 5.923, 9.537], [8.635, 3.388, 10.092], [10.461, 4.814, 11.389], [0.505, 9.146, 14.271], [2.778, 10.134, 8.136], [1.177, 8.752, 11.282], [1.266, 2.675, 8.026], [3.678, 4.028, 8.337], [6.469, 0.862, 6.64], [0.195, 7.53, 14.55], [4.216, 8.707, 10.791], [5.015, 0.858, 12.97], [7.447, 4.266, 7.9], [7.717, 10.283, 6.584], [4.834, 8.659, 7.349], [3.55, 8.438, 5.056], [6.457, 0.07, 9.576], [1.484, 5.181, 6.746], [7.299, 7.582, 7.334], [2.526, 3.226, 12.076], [7.616, 9.508, 9.078], [8.871, 6.814, 11.991], [5.354, 0.035, 5.715], [7.172, 5.261, 13.775], [2.321, 7.546, 5.678], [5.042, 0.914, 20.221], [6.121, 8.386, 16.403], [3.687, 4.288, 23.893], [6.132, 7.783, 23.94], [8.31, 0.745, 20.043], [6.452, 6.031, 22.128], [7.568, 0.783, 22.408], [2.832, 2.486, 18.376], [3.731, 6.028, 21.932], [10.274, 7.522, 19.693], [2.577, 7.907, 20.268], [8.985, 9.53, 21.931], [7.569, 4.282, 22.414], [8.939, 7.783, 23.889], [3.686, 0.784, 23.883], [2.32, 7.78, 22.41], [6.127, 0.778, 23.933], [1.376, 4.062, 18.737], [5.625, 9.682, 18.448], [7.62, 5.966, 18.23], [9.08, 9.352, 19.704], [10.482, 2.542, 14.728], [8.933, 0.785, 23.885], [7.775, 7.777, 20.239], [1.454, 7.918, 18.635], [10.233, 6.03, 23.517], [0.28, 9.75, 18.663], [2.32, 4.282, 22.414], [4.985, 9.528, 23.512], [6.45, 2.533, 22.126], [1.205, 9.531, 22.13], [1.092, 5.917, 15.77], [7.498, 0.501, 16.151], [6.131, 4.278, 23.944], [2.188, 5.936, 18.595], [8.979, 2.536, 21.932], [4.982, 6.029, 23.52], [2.317, 0.783, 22.413], [3.73, 2.539, 21.934], [8.963, 5.946, 19.831], [7.572, 7.78, 22.414], [4.35, 2.729, 19.736], [1.201, 6.03, 22.123], [1.964, 7.55, 16.627], [4.536, 7.004, 17.809], [7.831, 4.22, 20.312], [9.016, 2.651, 19.78], [8.937, 4.288, 23.89], [3.733, 9.528, 21.928], [1.2, 2.531, 22.123], [2.478, 0.515, 20.316], [5.15, 7.768, 20.09], [2.644, 4.204, 20.315], [0.398, 2.125, 19.321], [1.645, 0.783, 18.544], [2.908, 9.512, 18.152], [10.232, 9.53, 23.519], [3.903, 6.084, 19.782], [0.882, 7.778, 23.94], [0.876, 0.783, 23.942], [4.982, 2.531, 23.519], [5.114, 4.575, 19.67], [0.88, 4.279, 23.94], [10.296, 4.436, 19.921], [3.689, 7.782, 23.882], [4.151, 9.682, 19.938], [10.231, 2.531, 23.517], [6.412, 7.739, 18.472], [7.197, 2.463, 13.105], [9.184, 1.714, 15.989], [6.456, 9.529, 22.12], [8.979, 6.033, 21.932], [5.626, 2.431, 18.037], [9.887, 5.126, 14.945], [2.024, 9.549, 14.756], [2.436, 5.33, 14.444], [8.899, 6.548, 13.916], [5.781, 0.726, 17.207], [7.406, 8.045, 13.923], [3.951, 8.36, 16.406], [8.398, 6.872, 15.917], [3.535, 4.046, 13.548], [0.812, 1.365, 16.664], [5.282, 3.641, 14.497], [2.746, 2.327, 14.863], [3.376, 0.467, 14.108], [8.2, 8.887, 17.929], [1.473, 3.936, 16.532], [5.734, 7.003, 13.347], [4.75, 5.304, 12.276], [10.319, 5.563, 17.566], [8.627, 4.985, 16.717], [4.368, 7.559, 14.578], [8.982, 2.901, 17.617], [4.404, 10.473, 15.915], [7.948, 8.871, 15.856]]}, "structure_after_r2SCAN": {"cell_angstrom": [10.5, 10.5, 29.0], "elements": "Si Si O O Si O O Si O Si Si Si O O O O Si Si O O O O Si O O O O O Si O Si O O O O O Si O Si O Si O O O O O O O O O Si O Si Si Si Si O Si O O O O O Si Si O O O O O O Si O O O O O O Hf O O O O O Hf O O Hf O Hf O O Hf O O O Hf Hf O Hf Hf O O Hf O O O O Hf Hf O Hf Hf Hf O O O O Hf O O O O O O O Hf O Hf Hf O O Hf O O O O Hf Hf Hf O Hf O O O O O O Sn Sn O Zr O Zr O O O Zr O O Zr O O Zr O O O Zr", "tags": "100111101110010111010010101001011010100111000111111010001110000100111010112212212112222221111121121222211212222121211112221111112122212121211122111111111111111111111111", "positions_angstrom": [[7.017, 3.432, 14.155], [10.06, 7.42, 6.155], [2.42, 7.739, 7.293], [3.674, 7.828, 9.502], [1.493, 2.252, 15.639], [0.617, 3.503, 9.242], [6.663, 4.939, 10.368], [6.4, 3.985, 6.701], [5.042, 9.872, 10.04], [1.785, 1.782, 11.679], [6.179, 1.556, 12.092], [7.18, 6.887, 5.848], [9.618, 8.591, 7.206], [2.859, 8.846, 11.614], [2.889, 2.609, 8.217], [0.874, 9.603, 9.975], [10.221, 3.364, 10.573], [7.943, 4.611, 9.409], [6.654, 5.325, 5.758], [0.193, 2.1, 11.446], [2.307, 5.9, 5.497], [6.117, 7.909, 5.118], [5.283, 4.338, 10.947], [0.992, 3.598, 6.691], [4.17, 4.394, 9.811], [8.722, 7.001, 5.289], [0.729, 7.183, 10.736], [6.251, 1.048, 8.265], [8.091, 9.01, 7.571], [5.344, 2.803, 11.454], [3.432, 8.661, 8.143], [2.341, 1.179, 10.276], [2.04, 0.675, 12.796], [0.709, 1.144, 8.139], [8.013, 3.038, 15.391], [4.889, 4.062, 7.271], [9.958, 6.175, 10.866], [2.571, 5.163, 7.972], [4.986, 8.916, 5.743], [9.88, 9.719, 15.048], [1.658, 0.25, 9.137], [0.435, 9.014, 12.617], [0.806, 8.001, 5.251], [0.138, 6.085, 6.916], [6.625, 2.439, 6.12], [5.332, 7.89, 11.715], [6.953, 0.801, 10.888], [9.022, 5.848, 9.54], [8.671, 3.31, 10.082], [10.494, 4.731, 11.403], [0.591, 8.904, 14.245], [2.778, 10.134, 8.136], [1.234, 8.654, 11.253], [1.266, 2.675, 8.026], [3.678, 4.028, 8.337], [6.469, 0.862, 6.64], [0.306, 7.29, 14.539], [4.27, 8.622, 10.777], [5.099, 0.672, 12.931], [7.447, 4.266, 7.9], [7.717, 10.283, 6.584], [4.834, 8.659, 7.349], [3.55, 8.438, 5.056], [6.463, 0.03, 9.548], [1.484, 5.181, 6.746], [7.299, 7.582, 7.334], [2.574, 3.115, 12.124], [7.632, 9.485, 9.069], [8.964, 6.71, 12.007], [5.354, 0.035, 5.715], [7.324, 5.01, 13.723], [2.321, 7.546, 5.678], [5.294, 0.514, 20.14], [6.311, 7.997, 16.35], [3.957, 3.875, 23.851], [6.402, 7.369, 23.899], [8.551, 0.345, 20.023], [6.722, 5.617, 22.086], [7.839, 0.37, 22.366], [3.058, 2.086, 18.306], [4.001, 5.614, 21.89], [10.503, 7.139, 19.689], [2.82, 7.507, 20.226], [9.256, 9.117, 21.89], [7.84, 3.868, 22.372], [9.21, 7.37, 23.847], [3.956, 0.37, 23.842], [2.591, 7.366, 22.368], [6.398, 0.365, 23.891], [1.616, 3.66, 18.706], [5.738, 9.276, 18.307], [7.814, 5.586, 18.199], [9.31, 8.954, 19.675], [10.661, 2.244, 14.706], [9.204, 0.372, 23.843], [8.01, 7.372, 20.195], [1.664, 7.527, 18.62], [10.504, 5.617, 23.476], [0.496, 9.362, 18.634], [2.591, 3.869, 22.373], [5.256, 9.115, 23.47], [6.721, 2.12, 22.084], [1.476, 9.118, 22.088], [1.24, 5.623, 15.767], [7.634, 0.176, 16.121], [6.401, 3.864, 23.902], [2.401, 5.542, 18.56], [9.25, 2.123, 21.89], [5.253, 5.616, 23.478], [2.588, 0.369, 22.371], [4.0, 2.125, 21.892], [9.198, 5.547, 19.784], [7.842, 7.367, 22.372], [4.575, 2.337, 19.688], [1.472, 5.617, 22.081], [2.163, 7.223, 16.6], [4.757, 6.6, 17.774], [8.083, 3.824, 20.264], [9.257, 2.251, 19.736], [9.208, 3.875, 23.848], [4.004, 9.115, 21.886], [1.471, 2.118, 22.081], [2.719, 0.13, 20.262], [5.395, 7.382, 20.044], [2.897, 3.786, 20.265], [0.632, 1.726, 19.281], [1.868, 0.392, 18.487], [3.107, 9.125, 18.118], [10.503, 9.117, 23.477], [4.14, 5.688, 19.728], [1.152, 7.365, 23.898], [1.147, 0.369, 23.9], [5.253, 2.118, 23.477], [5.345, 4.181, 19.61], [1.151, 3.865, 23.898], [10.536, 4.039, 19.873], [3.96, 7.368, 23.84], [4.374, 9.293, 19.894], [10.502, 2.118, 23.475], [6.64, 7.346, 18.434], [7.303, 2.264, 13.045], [9.351, 1.372, 15.924], [6.727, 9.116, 22.078], [9.25, 5.62, 21.89], [5.829, 2.081, 17.986], [10.061, 4.842, 14.886], [2.099, 9.304, 14.706], [2.64, 5.096, 14.495], [9.032, 6.265, 13.898], [5.908, 0.386, 17.144], [7.545, 7.792, 13.922], [4.178, 8.025, 16.436], [8.545, 6.541, 15.896], [3.69, 3.792, 13.597], [1.007, 1.031, 16.629], [5.45, 3.412, 14.522], [2.925, 2.037, 14.856], [3.461, 0.161, 14.051], [8.39, 8.533, 17.907], [1.632, 3.622, 16.511], [5.857, 6.83, 13.279], [4.83, 5.141, 12.308], [10.48, 5.257, 17.542], [8.803, 4.642, 16.678], [4.513, 7.371, 14.516], [9.192, 2.536, 17.571], [4.538, 10.154, 15.851], [8.111, 8.559, 15.835]]}, "run_times": ["melt and quench of 2 cells with the learned potential PET-MAD, 64 runs (168 atoms): 4,384 to 7,392 s each on 4 vCPUs (AMD EPYC).", "r²SCAN relaxation, 128 runs (168 atoms): 112 to 1,447 s each on 16 vCPUs (AMD EPYC, Intel Xeon).", "HSE06 single point, 4 runs (168 atoms): 461 to 690 s each on 16 vCPUs (AMD EPYC, Intel Xeon)."]}